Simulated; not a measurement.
{"formula": "Li6Zn3(BO3)4", "space_group": "P-1", "property": "elastic stiffness", "method": {"name": "r²SCAN, from the stresses under strains of about 1% with the atoms relaxed, at 0 K", "program": "dft", "known_error": "In our tests of r²SCAN on semiconductors and insulators without moments, the bulk modulus was typically 6% from the measured one (167 crystals), and the shear modulus 4%, mostly too high (57)."}, "notes": ["The constants are the independent ones, in Voigt's notation, with x along a and y in the plane of a and b.", "The first three moduli are a polycrystal's, as Hill's means of Reuss's and Voigt's bounds, and they give the sound speeds and the Debye temperature. The hydrostatic bulk modulus is a single crystal's, in the limit of zero pressure. The minimum conductivity is Cahill's estimate of what vibrations alone would carry in the same solid fully disordered, at high temperature, and isn't the crystal's.", "An elastically stable crystal can still have unstable vibrations.", "The remaining notes are on the crystal's structure and ground state.", "The gap in r²SCAN is typically 20 to 30% too narrow, by our tests."], "caution": "Some of these results are doubtful; see the notes after them.", "structure": {"cell": {"a": 4.943, "b": 9.447, "c": 11.918, "alpha": 105.54, "beta": 101.79, "gamma": 104.2}, "sites": [["Li", "2i", 0.1135, 0.1501, 0.413], ["Li", "2i", 0.2087, 0.6268, 0.1775], ["Li", "2i", 0.2317, 0.9193, 0.2211], ["Li", "2i", 0.2612, 0.0968, 0.0648], ["Li", "2i", 0.2872, 0.3852, 0.5443], ["Li", "2i", 0.3742, 0.5342, 0.8166], ["Zn", "2i", 0.1579, 0.7326, 0.946], ["Zn", "2i", 0.2538, 0.1793, 0.6894], ["Zn", "2i", 0.3563, 0.7229, 0.6529], ["B", "2i", 0.1867, 0.4095, 0.3016], ["B", "2i", 0.2242, 0.9471, 0.8154], ["B", "2i", 0.2834, 0.7907, 0.4291], ["B", "2i", 0.2888, 0.3067, 0.9351], ["O", "2i", 0.0056, 0.7175, 0.0794], ["O", "2i", 0.0105, 0.7928, 0.4406], ["O", "2i", 0.0218, 0.444, 0.2108], ["O", "2i", 0.0666, 0.3461, 0.3785], ["O", "2i", 0.0726, 0.0065, 0.7384], ["O", "2i", 0.121, 0.9185, 0.9087], ["O", "2i", 0.3629, 0.8161, 0.3305], ["O", "2i", 0.4089, 0.3507, 0.8501], ["O", "2i", 0.4493, 0.2825, 0.0329], ["O", "2i", 0.4725, 0.7591, 0.514], ["O", "2i", 0.4746, 0.9162, 0.7972], ["O", "2i", 0.4839, 0.4391, 0.317]], "relaxed_in": "r²SCAN", "starting_structure": "a measured one from the Crystallography Open Database"}, "values": {"bulk_modulus_GPa": 84.2, "shear_modulus_GPa": 38.5, "young_modulus_GPa": 100, "poisson_ratio": 0.3, "elastically_stable": true, "elastic_constants_GPa": {"C11": 202, "C12": 56.4, "C13": 71.5, "C22": 108, "C23": 77.5, "C33": 136, "C44": 43.5, "C55": 58.6, "C66": 38.8, "C14": -16.6, "C15": 2.9, "C16": 4.3, "C24": -24.3, "C25": -1.8, "C26": 2.0, "C34": -38.7, "C35": 2.0, "C36": 0.2, "C45": 0.5, "C46": -2.9, "C56": -22.0}, "density_g_per_cm3": 3.16, "hydrostatic_bulk_modulus_GPa": 73.2, "bulk_modulus_bounds_GPa": [73.2, 95.3], "shear_modulus_bounds_GPa": [32.7, 44.3], "universal_anisotropy_index": 2.1, "bulk_over_shear_modulus": 2.19, "young_moduli_along_x_y_z_GPa": [159, 62.4, 64.0], "linear_compressibilities_along_x_y_z_per_TPa": [2.07, 6.53, 5.08], "longitudinal_sound_speed_km_per_s": 6.55, "transverse_sound_speed_km_per_s": 3.49, "mean_sound_speed_km_per_s": 3.9, "debye_temperature_K": 540, "minimum_lattice_thermal_conductivity_W_per_m_K": 1.6}, "ground_state": {"method": "r²SCAN", "program": "dft", "energy_above_hull_meV_per_atom": 0, "magnetic_order": "none"}, "notes_on_the_results": {"notes": ["The crystal is so anisotropic that its polycrystal's shear modulus, and what follows from that, is only a rough guide."]}, "run_times": {"this_property": ["r²SCAN relaxation in a fixed cell for the elastic constants, 6 runs (50 atoms, 36 k-points): from 4 s to 4 s (both of those: 4 steps) on one H100 GPU, summing to 23 s.", "r²SCAN relaxation in a fixed cell for the elastic constants, 7 runs (50 atoms, 36 k-points): from 19 s to 79 s (both of those: 5 steps) on 16 vCPUs, summing to 4.1 min.", "Together these used 66 vCPU-minutes and 23 s of an H100."]}}